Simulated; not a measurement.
{"material": "P-6m2 MoP(10-11) on Imma BaAg₂(112)", "family": "joints between two conductors", "design": {"substrate": "BaAg2", "film": "MoP", "fit": 1}, "method": "One abrupt interface between two stoichiometric slabs in vacuum, at 0 K, with the film strained to the substrate. Indices are on the axes of each space group's standard setting. Each crystal was relaxed beforehand in r²SCAN+rVV10 in VASP. The learned potential PET-MAD ranked its faces and endings, and with D3 chose the arrangement, and but for magnetic metals and some other magnets set the film's thinning and inner displacements and each slab's far face, which DFT holds as they are. r²SCAN+rVV10 in our DFT code (PAW, 480 eV, dipole correction) relaxed up to 6 Å on each side of the interface, and the same atoms of each slab alone, for up to three pairs of endings. The values are those of the pair with the highest work of separation less the cost of its two cuts, which is the potential's less what the bare slabs gain in DFT.", "check_against_measurements": {"summary": "The works were compared with published values for 30 pairs. The 6 pairs of solid elements, whose values rest on estimated surface energies, were 0.27 J/m² off (root mean square), but the 24 of a metal on a carbide, nitride or boride, mostly measured as liquid drops and then raised by 28% (the median by which the solid metals' calculated surface energies exceed their liquids' measured surface tensions), were 1.3 J/m² too high on average, and their differences hardly beat predicting none (1.15 against 1.26 J/m²). The work functions of 41 faces, nearly all of elements, were 0.31 eV off, and 0.11 eV too low on average. Works between other compounds, and the distance, are unchecked. About a fifth of the library was added after this comparison: most of its magnets, ordered alloys and semimetals, every crystal of over 24 atoms, and those with Pr, Nd or a noble gas.", "properties": {"work of separation": {"bar": "missed, with an error in a change of 1.18 J/m², against a bar of 0.45 and 1.44 for predicting no change", "least_change_taken_as_resolved": "1.45 J/m²"}, "contact potential": {"bar": "missed, with an error in a change of 0.41 eV, against a bar of 0.30 and 0.82 for predicting no change", "least_change_taken_as_resolved": "0.45 eV"}}}, "warnings": ["Nothing tests how far the two crystals would react in time, or whether this interface could be grown. Other faces, endings or oxygen contents can give very different values."], "substrate": {"formula": "BaAg2", "space_group": "Imma", "lattice_lengths_A": [4.95, 7.989, 8.359], "face": "(112)", "cells_in_the_ending": 1, "outer_planes_before_relaxing": "Ag, BaAg at 0.4 Å, BaAg at 1.2 Å, Ag at 1.6 Å", "on_the_relaxed_bare_face": "each element's outermost atom lies at a depth of 0.0 Å for Ag and 0.1 Å for Ba", "bare_work_function_eV": 2.82}, "film": {"formula": "MoP", "space_group": "P-6m2", "lattice_lengths_A": [3.229, 3.229, 3.18], "face": "(10-11)", "cells_in_the_ending": 1, "outer_planes_before_relaxing": "Mo, P at 0.4 Å, Mo at 2.1 Å, P at 2.5 Å", "on_the_relaxed_bare_face": "each element's outermost atom lies at a depth of 0.0 Å for P and 0.0 Å for Mo", "note": "The lattice lengths are the unstrained crystal's, and the bare levels the strained film's.", "bare_work_function_eV": 4.44}, "fit": "4 cells of MoP(10-11) on 1 of BaAg₂(112), with [01-1-1] along [11-1], in 55.7 Å² and 72 atoms; the film is strained by +4.3% and −2.3% in the plane and −0.3% along its normal", "values": {"work_of_separation_J_per_m2": 2.07, "shortest_distance_across_A": 2.58, "contact_potential_eV": 1.62}, "standard_errors": {}, "definitions": {"work_of_separation_J_per_m2": "The energy to part the interface into two relaxed slabs, with the film still strained.", "shortest_distance_across_A": "The shortest distance between an atom of the substrate and one of the film.", "contact_potential_eV": "The film's work function less the substrate's, on the bare faces that join."}, "search": ["the learned potential PET-MAD, with D3's dispersion, relaxed 48 placings of 3 pairs of endings, and has a work of separation of 2.12 J/m² for this one", "BaAg₂ ends, before relaxing and in one cell of its face, in Ag, BaAg at 0.4 Å, BaAg at 1.2 Å, Ag at 1.6 Å", "MoP ends, before relaxing and in one cell of its face, in Mo, P at 0.4 Å, Mo at 2.1 Å, P at 2.5 Å"], "other_endings": ["in the same DFT with BaAg₂ ending in BaAg, Ag at 0.5 Å, Ag at 1.8 Å, BaAg at 2.2 Å, which ranks 0.17 J/m² behind: contact potential +1.84 eV and work of separation 1.98 J/m², with a bare work function of 2.61 eV for BaAg₂ and P–Ag nearest across (its joined cell's furthest atom, of Ag, moved 1.58 Å; less sure, for a rearranged joined cell and a slab that may have changed form)", "in the same DFT with BaAg₂ ending in BaAg, BaAg at 0.9 Å, Ag at 1.3 Å, Ag at 2.6 Å, which ranks 0.20 J/m² behind: contact potential +1.84 eV and work of separation 1.96 J/m², with a bare work function of 2.60 eV for BaAg₂ and P–Ag nearest across (its joined cell's furthest atom, of Ba, moved 0.60 Å)"], "bonding": "shortest distance across 2.58 Å (P–Ag, the film's atom first); contacts within 1.17 times their covalent radii and 0.7 Å of both atoms' shortest: P–Ag 1.8 per nm² at 2.58 Å, Mo–Ag 10.8 per nm² at 2.84–3.14 Å, P–Ba 7.2 per nm² at 2.99–3.33 Å, Mo–Ba 3.6 per nm² at 3.24–3.45 Å", "structure": {"cell_A": [[6.289, 0.0, 0.0], [3.127, 8.863, 0.0], [0.0, 0.0, 35.84]], "symbols": "Ag Ba Ag Ag Ba Ag Ag Ba Ag Ag Ba Ag Ag Ba Ag Ag Ba Ag Ag Ba Ag Ag Ba Ag P Mo P Mo P Mo P Mo P Mo P Mo P Mo P Mo P Mo P Mo P Mo P Mo P Mo P Mo P Mo P Mo P Mo P Mo P Mo P Mo P Mo P Mo P Mo P Mo", "substrate_atoms": 24, "positions_from_the_learned_potential_A": [[6.51, 5.94, 6.59], [2.06, 0.15, 6.74], [2.09, 3.94, 6.98], [8.34, 7.98, 7.58], [5.18, 2.79, 7.66], [3.99, 5.96, 7.9], [2.05, 2.42, 9.33], [7.2, 5.64, 9.71], [3.97, 0.41, 9.78], [4.0, 4.55, 10.44], [3.91, 8.17, 10.64], [5.93, 2.49, 10.93], [7.08, 7.88, 12.37], [2.82, 2.23, 12.51], [2.73, 5.77, 12.84], [5.85, 1.03, 13.38], [5.86, 4.72, 13.55], [4.59, 7.73, 13.88], [2.81, 4.5, 15.44], [7.85, 7.71, 15.8], [4.83, 2.41, 15.67], [4.58, 6.46, 16.49], [1.81, 1.32, 15.96], [6.59, 4.33, 16.75], [3.5, 5.09, 29.25], [5.03, 7.06, 28.76], [5.81, 5.47, 27.13], [3.43, 5.13, 26.77], [4.23, 3.56, 25.05], [5.78, 5.47, 24.69], [4.21, 6.1, 22.96], [4.2, 3.58, 22.61], [6.55, 6.43, 20.91], [4.17, 6.1, 20.54], [4.92, 4.52, 18.71], [4.93, 2.0, 18.52], [1.93, 0.66, 29.25], [3.47, 2.63, 28.76], [4.25, 1.04, 27.13], [1.86, 0.7, 26.77], [5.79, 8.0, 25.05], [4.22, 1.04, 24.69], [2.65, 1.67, 22.95], [5.77, 8.01, 22.63], [5.0, 1.99, 20.85], [2.63, 1.69, 20.52], [3.43, 0.09, 18.61], [6.46, 6.5, 18.63], [5.86, 2.88, 29.25], [7.39, 4.84, 28.76], [1.89, 3.25, 27.13], [5.79, 2.92, 26.77], [6.59, 1.35, 25.05], [1.86, 3.25, 24.69], [6.57, 3.88, 22.95], [6.57, 1.37, 22.61], [2.63, 4.2, 20.86], [6.54, 3.9, 20.52], [1.02, 2.25, 18.73], [4.17, 8.58, 18.62], [7.42, 7.31, 29.25], [5.83, 0.41, 28.76], [3.45, 7.68, 27.13], [7.35, 7.35, 26.77], [8.15, 5.78, 25.05], [3.42, 7.68, 24.69], [8.14, 8.32, 22.95], [8.13, 5.79, 22.62], [4.2, 8.63, 20.9], [8.11, 8.36, 20.53], [2.59, 6.71, 18.66], [2.55, 4.19, 18.53]], "relaxed_positions_A": [[6.51, 5.94, 6.59], [2.06, 0.15, 6.74], [2.09, 3.94, 6.98], [8.34, 7.98, 7.58], [5.18, 2.79, 7.66], [3.99, 5.96, 7.9], [2.05, 2.42, 9.33], [7.2, 5.64, 9.71], [3.97, 0.41, 9.78], [4.0, 4.55, 10.44], [3.91, 8.17, 10.64], [5.93, 2.49, 10.93], [7.1, 7.89, 12.37], [2.84, 2.23, 12.51], [2.77, 5.79, 12.84], [5.86, 1.05, 13.38], [5.9, 4.73, 13.58], [4.64, 7.76, 13.86], [2.85, 4.54, 15.46], [7.91, 7.73, 15.79], [4.84, 2.42, 15.71], [4.65, 6.52, 16.45], [1.8, 1.37, 15.99], [6.61, 4.35, 16.76], [3.45, 5.02, 29.32], [4.98, 6.99, 28.82], [5.77, 5.4, 27.19], [3.38, 5.07, 26.83], [4.18, 3.5, 25.11], [5.74, 5.4, 24.75], [4.19, 6.05, 23.01], [4.17, 3.54, 22.67], [6.52, 6.39, 20.97], [4.14, 6.1, 20.59], [4.92, 4.51, 18.7], [4.93, 2.0, 18.56], [1.89, 0.59, 29.32], [3.42, 2.56, 28.82], [4.2, 0.97, 27.19], [1.82, 0.63, 26.83], [5.75, 7.93, 25.11], [4.17, 0.97, 24.75], [2.63, 1.63, 23.0], [5.73, 7.97, 22.69], [4.98, 1.96, 20.91], [2.6, 1.68, 20.58], [3.43, 0.09, 18.57], [6.43, 6.51, 18.66], [5.81, 2.81, 29.32], [7.35, 4.78, 28.82], [1.84, 3.19, 27.19], [5.74, 2.85, 26.83], [6.54, 1.28, 25.11], [1.81, 3.18, 24.75], [6.55, 3.84, 23.0], [6.53, 1.33, 22.68], [2.6, 4.17, 20.92], [6.51, 3.89, 20.57], [1.03, 2.25, 18.74], [4.16, 8.6, 18.68], [7.38, 7.24, 29.32], [5.78, 0.34, 28.82], [3.4, 7.62, 27.19], [7.31, 7.28, 26.83], [8.11, 5.71, 25.11], [3.37, 7.62, 24.75], [8.12, 8.28, 23.0], [8.09, 5.76, 22.68], [4.17, 8.61, 20.97], [8.07, 8.32, 20.57], [2.57, 6.71, 18.67], [2.55, 4.21, 18.57]], "largest_force_eV_per_A": 0.026}, "run_times": ["structure search with the learned potential PET-MAD and D3 (72 atoms): 192 s on 16 vCPUs (AMD EPYC).", "r²SCAN+rVV10 relaxation of a slab in our DFT code, 7 runs (24 to 72 atoms): 26 to 243 s each on 16 vCPUs (AMD EPYC, Intel Xeon).", "r²SCAN+rVV10 single point of a slab in our DFT code, 7 runs (24 to 72 atoms): 28 to 155 s each on 16 vCPUs (AMD EPYC)."]}